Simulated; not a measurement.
{"formula": "Zr4Pd2In5", "space_group": "P2/m", "property": "plasma frequency and Fermi velocity", "method": {"name": "r²SCAN", "program": "The DFT code and BoltzTraP2 26.3.1", "known_error": "In our tests on 28 metals, its plasma frequencies missed the measured ones by 13% in the median and were mostly too high, most of all in the magnets Fe and FeSn, at 1.7 and 2.6 times the measured."}, "notes": ["BoltzTraP2 interpolated the bands from 2449 irreducible k-points. The sums over the Fermi surface are at 300 K, without spin–orbit coupling. The plasma frequency is Drude's, unscreened. All electrons are taken to have one mean free path λ, which isn't calculated. Correlations that make electrons heavier are left out.", "These are the figures of the magnetic order that is given, and can change much with that order."], "caution": "The crystal's structure or ground state is in some doubt; see the notes after the results.", "values": {"plasma_frequency_eV": 2.64, "rms_fermi_velocity_1e5_m_per_s": 3.5, "resistivity_times_mean_free_path_1e-16_ohm_m2": 26.7, "lowest_plasma_frequency_eV": 1.89, "highest_plasma_frequency_eV": 3.59, "resistivity_times_mean_free_path_along_best_axis_1e-16_ohm_m2": 15.0, "resistivity_times_mean_free_path_along_worst_axis_1e-16_ohm_m2": 46.7}, "structure": {"cell": {"a": 7.547, "b": 3.223, "c": 9.572, "beta": 94.53}, "sites": [["Zr", "2m", 0.2618, 0, 0.5583], ["Zr", "2m", 0.3253, 0, 0.1305], ["Pd", "2n", 0.4305, 0.5, 0.3627], ["In", "1b", 0, 0.5, 0], ["In", "2n", 0.0489, 0.5, 0.3171], ["In", "2n", 0.3248, 0.5, 0.847]], "relaxed_in": "r²SCAN", "starting_structure": "a calculated one from the Alexandria database"}, "ground_state": {"method": "r²SCAN", "program": "dft", "energy_above_hull_meV_per_atom": 52, "magnetic_order": "antiferromagnetic"}, "notes_on_the_results": {"notes": ["The plasma frequency is 3.59 eV along b, 2.09 at 8° from the normal to the bc plane and 1.89 at 8° from c, with a root mean square of 2.64. On their own k-mesh, these sums have 0.46 states per eV and atom at the Fermi level.", "The resistivity times λ is 15.0 × 10⁻¹⁶ Ω m² along b, 41.1 at 4° from the normal to the bc plane and 46.7 at 4° from c, with a harmonic mean of 26.7.", "The remaining notes are on the crystal's structure and ground state.", "DFT often gives a metal weak moments that the real one lacks, so this one's may not be real."]}, "run_times": {"this_property": ["r²SCAN single point with band energies, 16 runs (22 atoms, 216 k-points, spin-polarised): from 71 s (bands at 132 k-points) to 6.7 min (bands at 311 k-points) on 16 vCPUs, summing to 45 min.", "BoltzTraP2, band interpolation and Boltzmann transport, 5 runs (22 atoms, 24 bands): from 6 s (50 irreducible k-points) to 44 s (2,449 irreducible k-points) on 4 vCPUs (Intel Xeon), summing to 78 s.", "Together these used 12 vCPU-hours."]}}